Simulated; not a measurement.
{"formula": "FrCdCl3", "space_group": "Pm-3m", "property": "spin–orbit splittings at the band edges", "method": {"name": "r²SCAN with spin–orbit coupling", "program": "dft", "known_error": "In our tests on 11 semiconductors with no atom heavier than tellurium, r²SCAN's split-off energies were typically 5% under the measured ones (in Carrier and Wei, arXiv:cond-mat/0403409), while its gaps are usually too narrow, and its spin splittings have had only one test against measurement (Sakano et al., arXiv:1205.3005)."}, "notes": ["The bands, and so the gap, were made self-consistent with spin–orbit coupling, with no atom moved.", "The crystal has an inversion, which with time reversal keeps every level twofold, so no band's spins are split.", "The remaining notes are on the crystal's structure and ground state.", "Nearly all the compounds of Fr from which the hull is built are copies of like elements' compounds, so a missing competing phase is likelier than usual.", "The gap of a halide in r²SCAN+rVV10 is typically 25 to 35% too narrow, by our tests."], "values": {"r²SCAN_gap_without_the_coupling_eV": 2.49, "r²SCAN_gap_with_the_coupling_eV": 2.49, "valence_top_at": "R", "conduction_bottom_at": "Γ", "valence_spin_splitting_meV": 0, "valence_spin_splitting_coefficient_α_eV_Å": 0, "conduction_spin_splitting_meV": 0, "conduction_spin_splitting_coefficient_α_eV_Å": 0}, "structure": {"cell": {"a": 5.243}, "sites": [["Fr", "1a", 0, 0, 0], ["Cd", "1b", 0.5, 0.5, 0.5], ["Cl", "3c", 0, 0.5, 0.5]], "relaxed_in": "r²SCAN+rVV10", "starting_structure": "a guess, made by putting other elements into another crystal's structure, with its cell estimated from like compounds, by learned potentials and a fit to DFT's volumes"}, "ground_state": {"method": "r²SCAN+rVV10", "program": "dft", "energy_above_hull_meV_per_atom": 0, "magnetic_order": "none"}, "notes_on_the_results": {"notes": ["Without the coupling, neither edge is a threefold level that lies clear of the other bands, so no split-off energy is given."]}, "run_times": {"this_property": ["r²SCAN single point, 2 runs (5 atoms): 2 s (54 k-points) and 3 s (256 k-points) on 4 vCPUs (AMD EPYC).", "r²SCAN single point with band energies, 2 runs (5 atoms, 54 k-points): 3 s (bands at 10 k-points) and 5 s (bands at 36 k-points) on 4 vCPUs.", "r²SCAN+SOC single point with band energies (5 atoms, 54 k-points, with a search for the band edges over many further k-points): 21 s on 16 vCPUs (Intel Xeon).", "Together these used 6.5 vCPU-minutes."]}}